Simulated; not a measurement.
{"molecule": "Zn(tBu)2", "what": "The cross section and rate for the ionisation of bis(tert-butyl)zinc by electrons, with its polarisability, in the gas", "formula": "C8H18Zn", "ligands": {"tBu": "tert-butyl"}, "about": "Each species is calculated as one molecule in vacuum, in its lowest form found. Molecules are chosen to fill series, and some have never been made.", "series": ["The ions of M(tBu)2, in the gas", "The ions of Zn(tBu)X, in the gas", "The ions of ZnX2, in the gas", "The ions of ZnH₂₋ₙ(tBu)ₙ, in the gas", "The ions of ZnMe₂₋ₙ(tBu)ₙ, in the gas", "The ions of ZnEt₂₋ₙ(tBu)ₙ, in the gas"], "method": {"structure": "The lowest form found of the neutral, a singlet, from starts that the learned potential OrbMol-v2 proposed. It was relaxed in ωB97X-D3(BJ), in PySCF.", "cross_section": "The binary-encounter-Bethe (BEB) model of Kim and Rudd (Phys. Rev. A 50, 3954), a formula with no fitted constant, on the binding and kinetic energies of Hartree–Fock orbitals from PySCF 2.15.1. Those are in def2-TZVP. The level with the largest share (100%) of the orbital that ωB97X-D3(BJ)'s ion lacks is moved to ωB97M-V's vertical ionisation energy, as is any that lies above that, and the others keep Hartree–Fock's energies, which are often too deep. The rates depend strongly on those levels, so they're rougher than the peak. It's the total over all the ions that a collision gives, but leaves out excitation followed by autoionisation. Orbitals of like energies are listed together. Atoms beyond Ne have that basis uncontracted, and SBKJC core potentials, after Huo and Kim (Chem. Phys. Lett. 319, 576). Ionisation from those cores is left out.", "on_G₀W₀'s_levels": "The same sum, on ωB97X-D3(BJ)'s orbitals in that basis, with their binding energies from PySCF's G₀W₀ (density-fitted, by analytic continuation), and with no level moved. Each estimates a band of the photoelectron spectrum, without spin–orbit coupling, though beyond about 20 eV a real band often breaks up into satellites. Levels that DFT puts deeper than 40 eV only keep DFT's energies, and are marked so. A level's make-up is Löwdin's, in the free atoms' orbitals.", "dipole_and_polarisability": "ωB97M-V without its VV10 term, in PySCF, with all electrons in x2c-TZVPPall and diffuse functions. The polarisability is the electronic part alone, from the dipole in small static fields."}, "checks_against_measurements": ["On 13 measured peak cross sections of main-group molecules (etchants, CO2 and halides of Si, Ga, Ge and Sn), BEB on Hartree–Fock's levels is off by a mean of 1.54 Å² (20.6%), and it misses the limits that were set beforehand (20% in values, 50% in their differences, and 85% of those with the right sign). Its mean signed error is -9.8%, and its largest is 3.71 Å². Its differences between related molecules are 38% off, and 10 of the 11 that are clearly not zero have the right sign. On those 13, BEB on G₀W₀'s levels is off by 22.7%, and misses the limits too. On 7 more (alcohols, oxides of nitrogen and C2H2), which are too few to judge, the two are off by 12.5% and 20.6%, or 16.1% and 19.5% with a rough value for SiMe4.", "The rates, and the cross sections away from the peak, aren't checked.", "On 240 measured photoelectron bands up to 20 eV, of 50 small closed-shell molecules with no metal (matched in order), G₀W₀ is off by a mean of 0.24 eV (1.6%) and at most 1.0 eV, which passes the limit of 3% that was set beforehand. On 58 measured first bands of closed shells, many with heavy atoms, G₀W₀ is off by a mean of 0.15 eV (1.3%) and at most 0.5 eV, which passes the limit of 3% that was set beforehand. Radicals' aren't checked.", "On 16 measured polarisabilities (of hydrides, halides, three metallocenes and OsO4), ωB97M-V is off by a mean of 0.31 Å³ (3.6%), which passes the limit of 6% that was set beforehand, as do its trends. It had no case like this one, so this counts as unchecked."], "vertical_ionisation_energy_eV": {"ωB97M-V": 7.84, "PBE0-D3(BJ)": 7.55, "r²SCAN-D4": 7.42, "B2GP-PLYP-D3(BJ)": 7.73}, "Hartree–Fock_orbitals_[binding_eV,kinetic_eV,electrons]": [[8.5, 34.7, 2, "moved to the ionisation energy"], [10.2, 32.8, 2], [12.3, 35.2, 8], [13.7, 28.1, 4], [14.2, 27.4, 8], [15.8, 26.7, 8], [16.4, 23.1, 2], [16.6, 30.6, 2], [19.1, 108.6, 2], [19.7, 35.0, 2], [21.1, 298.9, 8], [21.4, 204.6, 2], [25.0, 35.2, 8], [28.9, 34.9, 4], [105.6, 151.2, 6], [157.9, 79.3, 2], [305.0, 435.9, 16]], "BEB_cross_section_Å²": {"8 eV": 0.0331, "10 eV": 0.492, "12 eV": 1.14, "15 eV": 3.16, "20 eV": 8.44, "30 eV": 16.4, "50 eV": 23.0, "70 eV": 24.5, "100 eV": 23.9, "200 eV": 19.2, "500 eV": 11.5, "1000 eV": 7.09}, "its_peak": {"eV": 75, "Å²": 24.5}, "BEB_rate_coefficient_for_Maxwellian_electrons_m³_per_s": {"kT = 2 eV": {"value": 7.4e-16, "with_the_methods'_highest_and_lowest_ionisation_energies": [7.4e-16, 9e-16]}, "kT = 3 eV": {"value": 5.1e-15, "with_the_methods'_highest_and_lowest_ionisation_energies": [5.1e-15, 5.7e-15]}, "kT = 5 eV": {"value": 3.1e-14, "with_the_methods'_highest_and_lowest_ionisation_energies": [3.1e-14, 3.3e-14]}, "kT = 10 eV": {"value": 1.6e-13, "with_the_methods'_highest_and_lowest_ionisation_energies": [1.6e-13, 1.7e-13]}}, "on_G₀W₀'s_levels": {"G₀W₀_levels_[binding_eV,kinetic_eV,electrons,make-up]": [[8.0, 35.8, 2, "71% C 2p, 20% H 1s"], [9.9, 35.6, 2, "45% C 2p, 32% Zn 4s"], [11.5, 39.3, 4, "75% C 2p, 21% H 1s"], [11.6, 34.8, 4, "75% C 2p, 22% H 1s"], [13.0, 28.8, 4, "56% C 2p, 42% H 1s"], [13.4, 33.4, 4, "59% C 2p, 37% H 1s"], [13.5, 27.5, 4, "61% C 2p, 37% H 1s"], [14.7, 42.8, 4, "63% C 2p, 28% H 1s"], [14.8, 26.6, 4, "67% C 2p, 28% H 1s"], [15.1, 103.6, 2, "46% C 2p, 28% Zn 3d"], [15.2, 23.6, 2, "69% C 2p, 27% H 1s"], [16.0, 158.5, 2, "47% Zn 3d, 35% C 2p"], [16.3, 290.6, 8, "96% Zn 3d"], [17.7, 36.1, 2, "42% C 2p, 30% C 2s"], [18.1, 79.5, 2, "32% C 2p, 25% C 2s"], [22.0, 35.6, 8, "48% C 2s, 34% H 1s"], [24.8, 35.3, 4, "66% C 2s, 20% H 1s"], [90.0, 150.6, 6, "100% Zn 3p", "DFT's"], [137.3, 78.8, 2, "99% Zn 3s", "DFT's"], [279.2, 435.5, 16, "99% C 1s", "DFT's"]], "BEB_cross_section_Å²": {"10 eV": 0.44, "12 eV": 1.27, "15 eV": 3.95, "20 eV": 10.0, "30 eV": 18.7, "50 eV": 25.6, "70 eV": 27.1, "100 eV": 26.4, "200 eV": 21.3, "500 eV": 12.8, "1000 eV": 7.88}, "its_peak": {"eV": 74, "Å²": 27.1}, "BEB_rate_coefficient_for_Maxwellian_electrons_m³_per_s": {"kT = 2 eV": 8.1e-16, "kT = 3 eV": 5.9e-15, "kT = 5 eV": 3.7e-14, "kT = 10 eV": 1.9e-13}, "agreement": "Its first level, at 8.01 eV, is 2% above ωB97M-V's vertical ionisation energy. Its peak is 10% above that on Hartree–Fock's levels, and its rate at kT = 3 eV is 16% above theirs."}, "in_ωB97M-V": {"dipole_moment_D": 0.0, "mean_polarisability_Å³": 19.5}, "atoms_in_ωB97X-D3(BJ)_Å": "Zn 0.000 0.000 0.000; C -1.388 -2.515 0.212; C -1.243 -1.186 0.969; C -2.620 -0.514 1.080; C -0.701 -1.464 2.379; H -2.084 -3.195 0.743; H -0.426 -3.048 0.118; H -1.791 -2.373 -0.806; H -2.574 0.441 1.631; H -3.333 -1.168 1.622; H -3.063 -0.306 0.090; H -1.388 -2.130 2.939; H -0.592 -0.540 2.973; H 0.283 -1.962 2.356; C 1.979 2.093 0.029; C 1.242 1.186 -0.969; C 2.270 0.343 -1.740; C 0.458 2.059 -1.962; H 2.572 1.514 0.757; H 1.284 2.734 0.599; H 2.682 2.768 -0.499; H 2.874 -0.292 -1.069; H 2.977 0.995 -2.292; H 1.792 -0.318 -2.484; H -0.079 1.454 -2.713; H -0.286 2.698 -1.456; H 1.141 2.733 -2.516", "run_times": ["ωB97X-D3(BJ) relaxations of a neutral species, with its vibrations, and its single points in four functionals and with spin–orbit coupling, and its ions at that structure, its Hartree–Fock orbitals and its dipole in small fields, in PySCF (27 atoms): 1,859 s on 8 vCPUs (AMD EPYC).", "ωB97X-D3(BJ) single points of a neutral and its cation, with the neutral's Hartree–Fock orbitals and G0W0 levels, in PySCF (27 atoms): 199 s on 8 vCPUs (AMD EPYC)."]}